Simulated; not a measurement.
{"formula": "MgZnSe2", "space_group": "P-4m2", "property": "a dopant's or impurity's charge states, levels and formation energy", "of": {"defect": "Pt on Mg's site"}, "series": ["Guests on Mg's site in MgZnSe2 (P-4m2)", "Pt on Mg's site in different crystals"], "results": {"r²SCAN+rVV10": {"method": {"name": "r²SCAN+rVV10 supercell at one k-point, searched from several starting structures in PBEsol, corrected for its size, and set against HSE06's band edges, with the energies of the states that are stable or nearly so from a larger supercell of 96 atoms", "program": "VASP 6.6.1 for the supercells and the alignment of the band edges, and our DFT code for the host's permittivities, gap in HSE06 and competing phases, with our own scripts for the search, the relaxations and the size correction", "known_error": "As it's run here, against 33 measured levels of 4d and 5d metals on a site (21 in Si or Ge), this method was 0.18 eV off on average, or 14% of the gap (35% at worst), and mostly too high, where guessing mid-gap is 26% off. Any that it didn't find in the gap (5) count as at its edge. That passed our mark. The tests of the method as it's run here weren't blind: the calculation, and our rules for which values count, were refined after results on those cases had been seen, though nothing was fitted to them. Formation energies were checked only for 8 interstitial 3d metals in Si, and were 0.43 eV (16%) from measured ones on average, and mostly too low.", "formation_energies": "They are VASP's, all raised by 0.01 eV, which is our DFT code's difference from it on single points at a charge of 0, each with its own elements. That is because VASP's PAW files here are lighter."}, "values": {"host_band_gap_in_HSE06_eV": 2.94, "stable_charges": [2, 1, 0, -1, -2], "transition_levels": [{"charges": "+2/+1", "above_valence_band_eV": 0.06, "below_conduction_band_eV": 2.88}, {"charges": "+1/0", "above_valence_band_eV": 0.97, "below_conduction_band_eV": 1.97}, {"charges": "0/-1", "above_valence_band_eV": 1.91, "below_conduction_band_eV": 1.03}, {"charges": "-1/-2", "above_valence_band_eV": 2.64, "below_conduction_band_eV": 0.3}], "formation_energy_with_fermi_level_at_valence_band_top_eV": {"+3": 1.47, "+2": 1.05, "+1": 1.12, "0": 2.09, "-1": 4.0, "-2": 6.63}, "formation_energy_with_fermi_level_in_mid_gap_eV": 2.09, "growth_for_these_energies": {"favours_the_defect": "most", "chemical_potentials_from_elements_at_0_K_eV": {"Pt": -0.2, "Mg": -2.38}, "in_equilibrium_with": ["the phases into which the crystal would decompose, in its place", "solid Pt₅Se₄ from the Materials Project", "solid PtSe₂ from the Materials Project", "solid MgSe from the Materials Project"]}, "unpaired_electrons": {"+2": null, "+1": null, "0": 2, "-1": 1, "-2": 0}, "capture_of_a_carrier": {"charge_before": -1, "captures": "hole", "zero_phonon_line_eV": 1.91, "relaxation_energy_eV": 0.73, "mean_phonon_energy_meV": 15, "huang_rhys_factor": 47.7, "classical_barrier_to_nonradiative_capture_eV": 0.47, "emission_peak_if_radiative_eV": 1.18, "emission_width_at_300_K_eV": 0.46}}, "bader_charges": {"method": "Bader's partition of r²SCAN+rVV10's density in our DFT code, on VASP's structures and spins, in units of e. They are usually much smaller than formal charges.", "by_the_cell's_charge": {"+2": {"guest": 0.13, "atom_that_it_replaces": 1.65, "nearest_neighbours": [{"element": "Se", "count": 4, "mean_charge": -0.65, "in_the_perfect_crystal": -1.25}]}, "+1": {"guest": 0.19, "atom_that_it_replaces": 1.65, "nearest_neighbours": [{"element": "Se", "count": 4, "mean_charge": -0.77, "in_the_perfect_crystal": -1.25}]}, "0": {"guest": 0.08, "atom_that_it_replaces": 1.65, "nearest_neighbours": [{"element": "Se", "count": 4, "mean_charge": -0.86, "in_the_perfect_crystal": -1.25}]}, "−1": {"guest": -0.23, "atom_that_it_replaces": 1.65, "nearest_neighbours": [{"element": "Mg", "count": 1, "mean_charge": 1.65, "in_the_perfect_crystal": 1.65}, {"element": "Se", "count": 3, "mean_charge": -0.89, "in_the_perfect_crystal": -1.25}]}, "−2": {"guest": -0.64, "atom_that_it_replaces": 1.65, "nearest_neighbours": [{"element": "Mg", "count": 2, "mean_charge": 1.65, "in_the_perfect_crystal": 1.65}, {"element": "Se", "count": 2, "mean_charge": -0.91, "in_the_perfect_crystal": -1.25}]}}}, "second_code": {"method": "Our DFT code repeated the stable states in r²SCAN+rVV10 as single points on VASP's structures and spins, with its own PAW files and its own energies of the elements. It then searched each for a lower electronic state, with the spin free and the atoms held. The structures, the band edges, any change in a larger supercell and any hydrogen-like estimate are taken from the first calculation, so those aren't checked.", "levels_above_valence_band": {"(+2/+1)": {"VASP_eV": 0.06, "dft_eV": 0.07, "difference_as_percent_of_the_gap": 0.3}, "(+1/0)": {"VASP_eV": 0.97, "dft_eV": 0.97, "difference_as_percent_of_the_gap": 0.2}, "(0/−1)": {"VASP_eV": 1.91, "dft_eV": 1.91, "difference_as_percent_of_the_gap": 0.0}, "(−1/−2)": {"VASP_eV": 2.64, "dft_eV": 2.65, "difference_as_percent_of_the_gap": 0.4}}, "formation_energy_from_the_elements_in_mid_gap": {"VASP_eV": 4.25, "dft_eV": 4.27, "difference_as_percent": 0.3}, "search_by_charge": {"+2": "It found no state more than 0.05 eV lower.", "+1": "It found no state more than 0.05 eV lower.", "0": "It found no state more than 0.05 eV lower.", "−1": "It found no state more than 0.05 eV lower.", "−2": "It found no state more than 0.05 eV lower."}}, "g0w0": {"method": "Our DFT code ran G₀W₀ from r²SCAN, without spin–orbit coupling, on the host's own cell, with a k-mesh of 4×4×3, and on the defect's closed shells, with the supercell's 48 sites and one k-point. A closed shell's quasiparticle gives the level with the atoms held, and our own code corrects that for the cell's size, taking its charge as a point. VASP's energy of the relaxation that follows is added where an electron leaves, and subtracted where one arrives. A level that takes several electrons at once is the mean of its steps. These levels weren't converged in the cell's size or checked against measurements, and a d or f level can depend strongly on the functional from which G₀W₀ starts.", "host's_gap_eV": 3.52, "levels": {"(−1/−2)": {"r²SCAN+rVV10's_level_as_percent_of_HSE06's_gap": 90, "G₀W₀'s_level_above_its_valence_band_eV": 2.99, "as_percent_of_its_gap": 85, "steps": [{"from_charge": -2, "to_charge": -1, "G₀W₀'s_level_with_the_atoms_held_eV": 2.26, "r²SCAN+rVV10's_relaxation_energy_eV": 0.71, "change_in_a_larger_supercell_eV": 0.02}]}}}}, "HSE06": {"method": {"name": "HSE06 supercell at one k-point, with the atoms relaxed from where r²SCAN+rVV10 left them after a search in PBEsol, and corrected for its size, with r²SCAN+rVV10's changes of energy in a larger supercell of 96 atoms", "program": "Our DFT code, after the semilocal runs in VASP 6.6.1, with our own scripts for the search, the relaxations and the size correction", "known_error": "As it's run here, against 33 measured levels of 4d and 5d metals on a site (21 in Si or Ge), this method was 0.12 eV off on average, or 10% of the gap (32% at worst), and mostly too high, where guessing mid-gap is 26% off. Any that it didn't find in the gap (6) count as at its edge. That passed our mark. The tests of the method as it's run here weren't blind: the calculation, and our rules for which values count, were refined after results on those cases had been seen, though nothing was fitted to them."}, "values": {"host_band_gap_eV": 2.94, "stable_charges": [1, 0, -1, -2], "transition_levels": [{"charges": "+1/0", "above_valence_band_eV": 0.84, "below_conduction_band_eV": 2.1}, {"charges": "0/-1", "above_valence_band_eV": 1.91, "below_conduction_band_eV": 1.03}, {"charges": "-1/-2", "above_valence_band_eV": 2.74, "below_conduction_band_eV": 0.2}], "capture_of_a_carrier": {"charge_before": -1, "captures": "hole", "zero_phonon_line_eV": 1.91, "relaxation_energy_eV": 0.84, "mean_phonon_energy_meV": 16, "huang_rhys_factor": 52.7, "classical_barrier_to_nonradiative_capture_eV": 0.34, "emission_peak_if_radiative_eV": 1.07, "emission_width_at_300_K_eV": 0.5}}}, "DD-RSH-CAM": {"method": {"name": "DD-RSH-CAM supercell at one k-point, with the atoms relaxed from where r²SCAN+rVV10 left them after a search in PBEsol, and corrected for its size, with r²SCAN+rVV10's changes of energy in a larger supercell of 96 atoms", "program": "Our DFT code, after the semilocal runs in VASP 6.6.1, with our own scripts for the search, the relaxations and the size correction", "known_error": "As it's run here, against 31 measured levels of 4d and 5d metals on a site (21 in Si or Ge), this method was 0.17 eV off on average, or 13% of the gap (32% at worst), and mostly too high, where guessing mid-gap is 25% off. Any that it didn't find in the gap (6) count as at its edge. That passed our mark. It gave no value for 2 more. The tests of the method as it's run here weren't blind: the calculation, and our rules for which values count, were refined after results on those cases had been seen, though nothing was fitted to them."}, "values": {"host_band_gap_eV": 3.75, "stable_charges": [2, 1, 0, -1, -2], "transition_levels": [{"charges": "+2/+1", "above_valence_band_eV": 0.02, "below_conduction_band_eV": 3.73}, {"charges": "+1/0", "above_valence_band_eV": 1.14, "below_conduction_band_eV": 2.61}, {"charges": "0/-1", "above_valence_band_eV": 2.35, "below_conduction_band_eV": 1.4}, {"charges": "-1/-2", "above_valence_band_eV": 3.31, "below_conduction_band_eV": 0.44}], "capture_of_a_carrier": {"charge_before": -1, "captures": "hole", "zero_phonon_line_eV": 2.35, "relaxation_energy_eV": 0.92, "mean_phonon_energy_meV": 17, "huang_rhys_factor": 54.0, "classical_barrier_to_nonradiative_capture_eV": 0.56, "emission_peak_if_radiative_eV": 1.44, "emission_width_at_300_K_eV": 0.52}}}}, "agreement": "The functionals r²SCAN+rVV10, HSE06 and DD-RSH-CAM agree that this defect can turn positive (a donor level) or negative (an acceptor level), but not on its charges: in r²SCAN+rVV10 and DD-RSH-CAM it is stable at a charge of +2, +1, 0, −1 and −2; in HSE06 at +1, 0, −1 and −2. A level counts here however deep it is, and needn't dope the crystal. Of the levels that can be compared, (−1/−2) differs most: r²SCAN+rVV10, HSE06 and DD-RSH-CAM put it 90%, 93% and 88% of the way up their gaps, and differ by 5% of the gap. These results aren't independent: the hybrids start from r²SCAN+rVV10's structures and spins, or from each other's, and try no other charge, and r²SCAN+rVV10 takes HSE06's band edges.", "formation_energy_from_the_elements_in_mid_gap": {"about": "The guest comes from its element at 0 K, and any atom that it replaces returns to its own, so no compound limits their chemical potentials. The Fermi level is in the middle of HSE06's gap, and each method has its own lowest charge there. The elements have r²SCAN's structures and magnetic orders in each method, but for weak moments and moves worth under 0.05 eV, and any change that r²SCAN found in a larger supercell is added in each. Unless it's noted otherwise, the r²SCAN and rev-vdW-DF2 values are VASP's, shifted by our DFT code's difference from it on single points in r²SCAN. The HSE06 value comes from the same code and supercells as its levels, with no dispersion forces. The rev-vdW-DF2 value comes from single points in VASP on r²SCAN's structures and spins, at each charge within 0.5 eV of the lowest in r²SCAN. HSE06's and rev-vdW-DF2's formation energies haven't been checked against measurements. HSE06's value rests on elemental Pt, and a hybrid is poorly suited to a metal with partly filled d bands.", "r²SCAN+rVV10": {"program": "VASP, shifted towards our DFT code", "charge": 0, "energy_eV": 4.27}, "HSE06": {"program": "our DFT code", "charge": 0, "energy_eV": 3.79, "by_charge_with_fermi_level_at_valence_band_top_eV": {"+1": 2.95, "0": 3.79, "−1": 5.7, "−2": 8.44}}, "rev-vdW-DF2": {"program": "VASP, shifted towards our DFT code", "charge": 0, "energy_eV": 4.08}, "agreement": {"on_the_sign": "they agree", "spread_eV": 0.48, "spread_as_percent_of_the_mean_size": 12}}, "explaining_quantities": {"about": "These are for the first supercell, and the charges that came out stable, except those whose energy is only an estimate. Each functional relaxes from the last one's structure, and stops once it's predicted to gain under 8 meV more (16 in r²SCAN, after its first step), so distances may be a few hundredths of an Å off its own minimum, or still the last one's. One k-point can split bonds that should be equal, by as much as 6% for a soft centre in a narrow gap, and so a splitting of that size doesn't show a real distortion. A guest's move off its site may be false too. Orbitals are Kohn–Sham ones at the supercell's one k-point, which misses the band edges, and count from that functional's own valence-band top with no correction for the cell's charge, so they aren't transition levels. The nearest atoms needn't all be bonded.", "host_band_edges_on_r²SCAN+rVV10's_structure_with_the_mean_potentials_aligned": {"r²SCAN+rVV10": {"valence_band_top_eV": 0.0, "conduction_band_bottom_eV": 2.42}, "HSE06": {"valence_band_top_eV": -0.35, "conduction_band_bottom_eV": 2.6}}, "host_static_permittivity_in_r²SCAN_principal_values": [7.8, 8.1, 8.1], "r²SCAN+rVV10": {"moments_and_shares": "within VASP's atomic spheres", "nearest_atoms_of_the_replaced_atom_Å": {"Se": [2.55, 2.55, 2.55, 2.55]}, "by_charge": {"+2": {"is_settled": false, "nearest_atoms_Å": {"Se": [2.45, 2.45, 2.45, 2.45]}, "guest_off_its_site_Å": 0.02, "largest_move_of_a_host_atom_Å": 0.26, "the_cell's_moment_μB": 0, "highest_filled_orbital": {"eV": 0.04, "percent_on_the_guest": 40}, "lowest_empty_orbital": {"eV": 0.5, "percent_on_the_guest": 41}}, "+1": {"is_settled": false, "nearest_atoms_Å": {"Se": [2.5, 2.5, 2.51, 2.51]}, "guest_off_its_site_Å": 0.01, "largest_move_of_a_host_atom_Å": 0.06, "the_cell's_moment_μB": 3, "moment_on_the_guest_μB": 1.19, "highest_filled_orbital": {"eV": 0.19, "percent_on_the_guest": 33}, "lowest_empty_orbital": {"eV": 0.79, "percent_on_the_guest": 54}}, "0": {"nearest_atoms_Å": {"Se": [2.51, 2.53, 2.54, 2.56]}, "guest_off_its_site_Å": 0.17, "largest_move_of_a_host_atom_Å": 0.16, "the_cell's_moment_μB": 2, "moment_on_the_guest_μB": 0.94, "highest_filled_orbital": {"eV": 0.75, "percent_on_the_guest": 56}, "lowest_empty_orbital": {"eV": 1.44, "percent_on_the_guest": 62}}, "-1": {"nearest_atoms_Å": {"Se": [2.44, 2.47, 2.58, 3.05], "Mg": [2.93]}, "guest_off_its_site_Å": 0.79, "largest_move_of_a_host_atom_Å": 0.42, "the_cell's_moment_μB": 1, "moment_on_the_guest_μB": 0.52, "highest_filled_orbital": {"eV": 1.02, "percent_on_the_guest": 50}, "lowest_empty_orbital": {"eV": 1.87, "percent_on_the_guest": 64}}, "-2": {"nearest_atoms_Å": {"Se": [2.43, 2.43], "Mg": [2.8, 2.82]}, "guest_off_its_site_Å": 1.0, "largest_move_of_a_host_atom_Å": 0.69, "the_cell's_moment_μB": 0, "highest_filled_orbital": {"eV": 1.3, "percent_on_the_guest": 58}, "lowest_empty_orbital": {"eV": 3.53, "percent_on_the_guest": 4}}}}, "HSE06": {"moments_and_shares": "Hirshfeld's and Voronoi's, in our DFT code", "nearest_atoms_of_the_replaced_atom_Å": {"Se": [2.54, 2.54, 2.54, 2.54]}, "by_charge": {"+1": {"nearest_atoms_Å": {"Se": [2.47, 2.48, 2.48, 2.48]}, "guest_off_its_site_Å": 0.01, "largest_move_of_a_host_atom_Å": 0.08, "the_cell's_moment_μB": 3, "moment_on_the_guest_μB": 1.31, "highest_filled_orbital": {"eV": 0.12, "percent_on_the_guest": 21}, "lowest_empty_orbital": {"eV": 1.38, "percent_on_the_guest": 42}}, "0": {"nearest_atoms_Å": {"Se": [2.48, 2.49, 2.52, 2.53]}, "guest_off_its_site_Å": 0.2, "largest_move_of_a_host_atom_Å": 0.17, "the_cell's_moment_μB": 2, "moment_on_the_guest_μB": 1.04, "highest_filled_orbital": {"eV": 0.59, "percent_on_the_guest": 37}, "lowest_empty_orbital": {"eV": 2.12, "percent_on_the_guest": 49}}, "-1": {"nearest_atoms_Å": {"Se": [2.41, 2.42, 2.54], "Mg": [2.95]}, "guest_off_its_site_Å": 0.79, "largest_move_of_a_host_atom_Å": 0.41, "the_cell's_moment_μB": 1, "moment_on_the_guest_μB": 0.56, "highest_filled_orbital": {"eV": 1.03, "percent_on_the_guest": 35}, "lowest_empty_orbital": {"eV": 2.66, "percent_on_the_guest": 50}}, "-2": {"nearest_atoms_Å": {"Se": [2.39, 2.39], "Mg": [2.78, 2.81]}, "guest_off_its_site_Å": 1.03, "largest_move_of_a_host_atom_Å": 0.68, "the_cell's_moment_μB": 0, "highest_filled_orbital": {"eV": 1.33, "percent_on_the_guest": 40}, "lowest_empty_orbital": {"eV": 4.12, "percent_on_the_guest": 2}}}}, "DD-RSH-CAM": {"moments_and_shares": "Hirshfeld's and Voronoi's, in our DFT code", "nearest_atoms_of_the_replaced_atom_Å": {"Se": [2.54, 2.54, 2.54, 2.54]}, "by_charge": {"+2": {"nearest_atoms_Å": {"Se": [2.41, 2.41, 2.41, 2.41]}, "guest_off_its_site_Å": 0.04, "largest_move_of_a_host_atom_Å": 0.3, "the_cell's_moment_μB": 0, "highest_filled_orbital": {"eV": -0.16, "percent_on_the_guest": 18}, "lowest_empty_orbital": {"eV": 1.65, "percent_on_the_guest": 32}}, "+1": {"nearest_atoms_Å": {"Se": [2.47, 2.47, 2.47, 2.47]}, "guest_off_its_site_Å": 0.01, "largest_move_of_a_host_atom_Å": 0.07, "the_cell's_moment_μB": 3, "moment_on_the_guest_μB": 1.38, "highest_filled_orbital": {"eV": 0.0, "percent_on_the_guest": 16}, "lowest_empty_orbital": {"eV": 2.14, "percent_on_the_guest": 44}}, "0": {"nearest_atoms_Å": {"Se": [2.49, 2.49, 2.5, 2.52]}, "guest_off_its_site_Å": 0.19, "largest_move_of_a_host_atom_Å": 0.16, "the_cell's_moment_μB": 2, "moment_on_the_guest_μB": 1.13, "highest_filled_orbital": {"eV": 0.5, "percent_on_the_guest": 31}, "lowest_empty_orbital": {"eV": 2.97, "percent_on_the_guest": 50}}, "-1": {"nearest_atoms_Å": {"Se": [2.42, 2.44, 2.55], "Mg": [2.98]}, "guest_off_its_site_Å": 0.79, "largest_move_of_a_host_atom_Å": 0.38, "the_cell's_moment_μB": 1, "moment_on_the_guest_μB": 0.64, "highest_filled_orbital": {"eV": 0.99, "percent_on_the_guest": 32}, "lowest_empty_orbital": {"eV": 3.66, "percent_on_the_guest": 52}}, "-2": {"nearest_atoms_Å": {"Se": [2.39, 2.39], "Mg": [2.78, 2.82]}, "guest_off_its_site_Å": 1.05, "largest_move_of_a_host_atom_Å": 0.67, "the_cell's_moment_μB": 0, "highest_filled_orbital": {"eV": 1.46, "percent_on_the_guest": 40}, "lowest_empty_orbital": {"eV": 4.94, "percent_on_the_guest": 2}}}}}, "structure": {"host": {"relaxed_in": "r²SCAN+rVV10", "relaxed_by": "our DFT code", "cell": {"a": 4.081, "c": 5.816}, "sites": [["Mg", "1a", 0, 0, 0], ["Zn", "1c", 0.5, 0.5, 0.5], ["Se", "2g", 0, 0.5, 0.2628]], "starting_structure": "an ordered model of a disordered alloy, made by putting other elements into a structure from the Materials Project or the Crystallography Open Database and relaxing it with the learned potential PET-OMat"}, "defect_in_r²SCAN+rVV10": {"supercell_vectors_Å": [[-4.081, -8.161, -5.816], [4.081, -8.161, 5.816], [-8.161, 4.081, 5.816]], "the_16_nearest_atoms_from_the_guest_by_charge_Å": {"+2, not settled": [["Se", 0.02, -1.85, 1.6], ["Se", -1.81, -0.02, -1.65], ["Se", 1.83, -0.02, -1.63], ["Se", 0.03, 1.84, 1.62], ["Mg", -3.92, 0.0, 0.0], ["Mg", 3.95, -0.02, 0.0], ["Mg", 0.05, 3.97, -0.01], ["Mg", -0.01, -3.99, -0.03], ["Zn", -2.13, -1.99, 2.98], ["Zn", -2.11, 1.99, 3.02], ["Zn", -1.96, 2.14, -3.02], ["Zn", 2.0, 2.14, -3.0], ["Zn", 2.16, 1.98, 3.02], ["Zn", 2.15, -1.99, 3.02], ["Zn", -1.96, -2.18, -3.04], ["Zn", 2.0, -2.15, -3.05]], "+1, not settled": [["Se", 1.99, -0.01, -1.51], ["Se", 0.0, -2.01, 1.5], ["Se", -2.0, 0.0, -1.51], ["Se", -0.01, 2.01, 1.5], ["Mg", -4.07, 0.01, 0.05], ["Mg", 4.08, -0.01, 0.03], ["Zn", 2.08, 2.01, 2.91], ["Mg", -0.01, -4.1, -0.05], ["Zn", 2.08, -2.01, 2.91], ["Mg", 0.01, 4.1, -0.04], ["Zn", -2.08, -2.02, 2.91], ["Zn", 2.02, 2.08, -2.91], ["Zn", 2.01, -2.09, -2.92], ["Zn", -2.08, 2.02, 2.92], ["Zn", -2.01, 2.09, -2.93], ["Zn", -2.01, -2.08, -2.93]], "0": [["Se", -1.87, -0.08, -1.67], ["Se", 0.2, 1.92, 1.63], ["Se", 0.19, -1.99, 1.57], ["Se", 2.06, -0.07, -1.51], ["Mg", -3.83, -0.05, 0.0], ["Mg", 0.17, 3.92, 0.01], ["Zn", -1.88, 1.98, 2.96], ["Mg", 0.14, -4.03, 0.0], ["Zn", -1.88, -2.06, 2.93], ["Zn", -1.88, 2.01, -2.96], ["Zn", 2.15, 1.97, -2.91], ["Mg", 4.13, -0.06, 0.03], ["Zn", -1.88, -2.16, -3.0], ["Zn", 2.17, -2.09, -2.93], ["Zn", 2.24, 1.98, 3.0], ["Zn", 2.21, -2.07, 2.98]], "-1": [["Se", -1.4, -0.37, -1.96], ["Se", 0.74, 1.77, 1.55], ["Se", 0.67, -2.09, 1.35], ["Mg", -2.93, -0.19, 0.03], ["Se", 2.62, -0.21, -1.54], ["Zn", -1.3, 1.85, 2.88], ["Mg", 0.74, 3.68, -0.17], ["Zn", -1.27, 1.79, -3.11], ["Zn", -1.27, -2.26, 2.82], ["Se", -3.32, 1.86, 1.49], ["Zn", -1.28, -2.45, -3.21], ["Mg", 0.72, -4.19, -0.12], ["Se", -3.33, -2.27, 1.47], ["Zn", 2.82, 1.76, 2.84], ["Se", -1.3, 3.83, -1.71], ["Se", -1.29, -0.22, 4.23]], "-2": [["Se", 1.32, -0.73, -1.9], ["Se", -0.76, 1.33, 1.89], ["Mg", -0.51, 2.75, -0.17], ["Mg", 2.76, -0.56, 0.14], ["Se", -0.64, -2.62, 1.46], ["Se", -2.58, -0.78, -1.52], ["Zn", 1.38, 1.35, 3.02], ["Zn", 1.36, 1.34, -3.13], ["Se", 3.39, 1.42, 1.58], ["Se", 1.43, 3.36, -1.72], ["Zn", -2.76, 1.18, -2.9], ["Zn", 1.29, -2.85, 2.9], ["Zn", 1.23, -2.85, -3.06], ["Zn", -2.9, 1.32, 3.03], ["Se", -2.65, 3.25, -1.55], ["Se", 3.33, -2.7, 1.48]]}}}, "notes": {"on all the methods": ["Charges from +4 to −2 were calculated, in a supercell of 48 atoms whose images lie 10.8 Å apart. There, at one mean-value k-point, away from Γ, VASP relaxed 73 defect structures with PBEsol, and then, with r²SCAN+rVV10, the best at each charge that the defect held. A relaxation stops, often at its first step in the second functional, once it is predicted to gain under 4 meV more in the first or 8 meV in the second (16 after its first step), and that gain is counted. One that runs out of steps may have up to 50 meV left. The size correction (after Kumagai and Oba) uses a static permittivity of 7.8 to 8.1 by axis. Of the structures in PBEsol, 40 began from random distortions, at charges of +3, +2, +1, 0, −1 and −2. Where PBEsol left other forms near the best there, the lowest few were relaxed in r²SCAN+rVV10 too. Last, eight in PBEsol began from the best structure of a nearby charge. That stage found no clearly lower state that is counted. Since the first supercell's size can decide between close structures, three more of them, at a charge of −2, were relaxed in r²SCAN+rVV10 in a larger one too. No clearly lower state came of that.", "Only the nearest neighbours are listed, so longer bonds may be left out.", "Every value leaves out spin–orbit coupling, which in r²SCAN+rVV10 narrows the host's gap by 0.12 eV (5%). It is strong in the 5d shell of Pt, so any level or spin that involves that shell is less sure.", "The host was relaxed with its symmetry kept. On a coarser k-mesh that both codes took, VASP's gap with the supercell's PAW files differs from our DFT code's in HSE06 by −0.015 eV (−0.5%), and in DD-RSH-CAM by −0.023 eV (−0.6%).", "DD-RSH-CAM's share of exact exchange comes from the electronic permittivity in r²SCAN, and wasn't made self-consistent. Fitted to the screening in the random-phase approximation on r²SCAN's bands, its inverse range is 1.19 Å⁻¹.", "The search can still miss a lower structure. In 91 settled defects of a random sample, twelve further random starting structures at each charge that they held lowered the least energy at some Fermi level by over 0.1 eV in 11, in r²SCAN's first supercell. The median of those falls was 0.4 eV (17% of the gap), and the largest 1.9 eV. Counting unstable charges too, 27 of 424 states fell by over 0.1 eV. This record's values include no such further random structures.", "To scale any error here, 0.1 eV is 3.4% of this crystal's gap in HSE06. The tests and other runs of ours that the methods' notes cite mostly used earlier builds of the programs."], "on r²SCAN+rVV10": ["Aligned by the mean electrostatic potential, HSE06's valence-band top lies 0.35 eV below r²SCAN+rVV10's, and its conduction-band bottom 0.18 eV above r²SCAN+rVV10's, whose gap is 2.42 eV with the supercell's settings. Unless it is said below, a deep level stays put while those edges move, so its depth changes by that edge's shift.", "With r²SCAN+rVV10, VASP also relaxed the states that are stable or nearly so in a larger supercell, of 96 atoms whose images lie 14.2 Å apart, and corrected them likewise. That changed their energies by +0.05 eV at +2, −0.02 eV at +1, +0.02 eV at 0, +0.03 eV at −1 and +0.05 eV at −2. The results include those changes, while the structures and the relaxation that follows a capture are the first cell's. Any other charge takes the change of the nearest one that was repeated. Counting from the valence-band top, the first cell alone gave (+2/+1) at 0.13 eV; (+1/0) at 0.93 eV; (0/−1) at 1.89 eV; (−1/−2) at 2.62 eV.", "At a charge of +2, it has 4 Se at 2.45 Å, where Mg had 4 Se at 2.55 Å. At a charge of +1, with three unpaired electrons and 53% of the atoms' spin on one Pt, it has 4 Se at 2.51 Å, where Mg had 4 Se at 2.55 Å. At a charge of 0, with two unpaired electrons and 62% of the atoms' spin on one Pt, it has 4 Se at 2.51 to 2.56 Å, where Mg had 4 Se at 2.55 Å. At a charge of −1, with one unpaired electron and 67% of the atoms' spin on one Pt, it has 3 Se at 2.44 to 2.58 Å and 1 Mg at 2.93 Å, where Mg had 4 Se at 2.55 Å (of which 1 Se is now 3.05 Å away), and lies 0.8 Å off the site. At a charge of −2, it has 2 Se at 2.43 Å and 2 Mg at 2.81 Å, where Mg had 4 Se at 2.55 Å (of which 2 Se are now 3.08 Å away), and lies 1.0 Å off the site.", "These energies put the crystal 29 meV per atom above its competing phases of other formulas, which is within the functional's error, so it is taken as level with them, which narrows the chemical potentials' range or fixes them.", "At a charge of −1 the defect can capture a hole from the valence-band top, which frees 1.91 eV. The atoms then move, by 10.0 amu^½ Å in mass-weighted distance, and give 0.73 eV to phonons, so the emission peaks at 1.18 eV. Of that relaxation, 0.12 eV is the correction for the cell's size, mostly for the ions' polarisation beyond it. The motion and its forces are only those within the cell. By the forces that set off that motion, the phonons' mean energy is 15 meV, and so the Huang–Rhys factor is 48. That makes the band 0.25 eV wide at half its height in the cold, and 0.46 eV at 300 K. The two states' parabolas cross 0.47 eV up, which is the classical barrier to capture without light. Any error in HSE06's gap passes into these energies. Stiff modes rule the phonons' mean energy, so the Huang–Rhys factor is a lower bound. This isn't the light of a transition within Pt's own d or f shells, which wasn't calculated. In our tests of an earlier version of this method in GaN, emission peaks were 0.15 to 0.9 eV too low, or 4 to 26% of its gap.", "Where Pt has a partly filled d or f shell, its levels are less sure, since r²SCAN misplaces such a shell. The spin isn't settled, since in the first supercell, with two unpaired electrons the charge of +2 lies only about 0.04 eV higher than with none; and with one unpaired electron the charge of +1 lies only about 0.08 eV higher than with three. That near the valence-band top, and at so high a charge, (+2/+1) may not lie in the gap at all, given the error of the correction for the cell's size.", "With the Fermi level at the valence-band top, the formation energy is 2.39 eV at a charge of +4. By these runs that charge is never stable, and in a larger cell the defect may not keep it.", "At a charge of +3, where it isn't stable, the last carriers may be the band's own, which only so small a cell holds near the defect. The size correction reaches 2.0 eV in the first supercell, so the energy at a charge of +3 is less sure. The level (+2/+1) lies inside r²SCAN's own valence band, and would leave the gap if it moved with that edge to HSE06's. HSE06 often makes so wide a gap too narrow, by a few tenths of an eV or, in the widest, by over 2 eV, so levels may lie further from one edge or both than is given, and one just inside the true gap may be missed. The edges' error also passes into the formation energies of charged states, and of those with a shallow or localised carrier.", "The chemical potentials rest on energies at 0 K in r²SCAN+rVV10, by our DFT code, of the elements, the host and any competing phases, each relaxed within its symmetry and searched for lower magnetic states in small cells. Those phases were picked from lists of known and predicted crystals by earlier calculations and learned potentials' estimates, so one may have been missed. Unmeasured cells that seem to be only the host with a little of the guest weren't counted."], "on HSE06": ["Our DFT code then relaxed the perfect cell and nine of the defect's structures in HSE06, on the same lattice but without dispersion forces. The perfect cell's atoms moved by up to 0.01 Å, which gained 0.00 eV, and the defect's structures were given the same moves beforehand. The valence-band top and the gap of 2.94 eV are HSE06's by our DFT code for the crystal's own cell, whose atoms were relaxed likewise, but on a k-mesh and with its symmetry kept. That hardly changed the gap.", "At each structure's end our DFT code searched for a lower electronic state, with the net spin free. The atoms were held in that search, so it can miss a state that is lower only once they have moved. For the states that count it found none more than 0.03 eV lower.", "With r²SCAN+rVV10, VASP also relaxed the states that are stable or nearly so in a larger supercell, of 96 atoms whose images lie 14.2 Å apart, and corrected them likewise. That changed their energies by +0.05 eV at +2, −0.02 eV at +1, +0.02 eV at 0, +0.03 eV at −1 and +0.05 eV at −2. HSE06 wasn't run in that cell, and its energies at those charges are given the same changes. Any other charge takes the change of the nearest one that was repeated.", "As the Fermi level rises through the gap, the defect's charge goes from +1 to 0, then −1, then −2. (+1/0) lies 0.84 eV above the valence-band top and 2.10 eV below the conduction-band bottom. (0/−1) lies 1.91 eV above the valence-band top and 1.03 eV below the conduction-band bottom. (−1/−2) lies 2.74 eV above the valence-band top and 0.20 eV below the conduction-band bottom.", "Counting from the valence-band top, the study from r²SCAN+rVV10's energies, in the same gap, has (+2/+1) at 0.06 eV; (+1/0) at 0.97 eV; (0/−1) at 1.91 eV; (−1/−2) at 2.64 eV.", "At a charge of +1, with three unpaired electrons and 44% of the atoms' spin on one Pt, it has 4 Se at 2.48 Å, where Mg had 4 Se at 2.55 Å. At a charge of 0, with two unpaired electrons and 52% of the atoms' spin on one Pt, it has 4 Se at 2.48 to 2.53 Å, where Mg had 4 Se at 2.55 Å. At a charge of −1, with one unpaired electron and 56% of the atoms' spin on one Pt, it has 3 Se at 2.41 to 2.54 Å, where Mg had 4 Se at 2.55 Å (of which 1 Se is now 3.03 Å away), and lies 0.8 Å off the site. At a charge of −2, it has 2 Se at 2.39 Å and 2 Mg at 2.78 to 2.81 Å, where Mg had 4 Se at 2.55 Å (of which 2 Se are now 3.09 Å away), and lies 1.0 Å off the site.", "The defect's own relaxation in HSE06 gained 0.08 eV at +4, 0.05 eV at +3, 0.03 eV at +2, 0.02 eV at +1, 0.02 eV at 0, 0.01 eV at −1 and 0.01 eV at −2.", "At a charge of −1 the defect can capture a hole from the valence-band top, which frees 1.91 eV. The atoms then move, by 9.5 amu^½ Å in mass-weighted distance, and give 0.84 eV to phonons, so the emission peaks at 1.07 eV. Of that relaxation, 0.12 eV is the correction for the cell's size, mostly for the ions' polarisation beyond it. The motion and its forces are only those within the cell. By the forces that set off that motion, the phonons' mean energy is 16 meV, and so the Huang–Rhys factor is 53. That makes the band 0.27 eV wide at half its height in the cold, and 0.50 eV at 300 K. The two states' parabolas cross 0.34 eV up, which is the classical barrier to capture without light. Any error in HSE06's gap passes into these energies. Stiff modes rule the phonons' mean energy, so the Huang–Rhys factor is a lower bound. This isn't the light of a transition within Pt's own d or f shells, which wasn't calculated. This hybrid's light, as it's calculated here, wasn't checked against measurement.", "Where Pt has a partly filled d or f shell, its levels are less sure, since its starting structures and spins come from semilocal functionals, and a hybrid too can misplace such a shell. That near the conduction-band bottom, and at so high a charge, (−1/−2) may not lie in the gap at all, given the error of the correction for the cell's size.", "HSE06 often makes so wide a gap too narrow, by a few tenths of an eV or, in the widest, by over 2 eV, so levels may lie further from one edge or both than is given, and one just inside the true gap may be missed.", "The search can miss holes that are trapped on separate anions, and the hybrid was given a further start for them only where its notes say so, on one choice of atoms. So a state with several holes may lie lower than any here, by some tenths of an eV or more, which would move or add levels on the valence band's side."], "on DD-RSH-CAM": ["Our DFT code then relaxed the perfect cell and nine of the defect's structures in DD-RSH-CAM, on the same lattice but without dispersion forces. The perfect cell's atoms moved by up to 0.02 Å, which gained 0.04 eV, and the defect's structures were given the same moves beforehand. The valence-band top and the gap of 3.75 eV are DD-RSH-CAM's by our DFT code for the crystal's own cell, whose atoms were relaxed likewise, but on a k-mesh and with its symmetry kept. That widened the gap by 0.01 eV. DD-RSH-CAM's share of exact exchange falls from 100% at short range to 19% at long range, which is the inverse of the crystal's electronic permittivity, and is half way between at 0.4 Å.", "At each structure's end our DFT code searched for a lower electronic state, with the net spin free. The atoms were held in that search, so it can miss a state that is lower only once they have moved. For the states that count it found none more than 0.03 eV lower.", "With r²SCAN+rVV10, VASP also relaxed the states that are stable or nearly so in a larger supercell, of 96 atoms whose images lie 14.2 Å apart, and corrected them likewise. That changed their energies by +0.05 eV at +2, −0.02 eV at +1, +0.02 eV at 0, +0.03 eV at −1 and +0.05 eV at −2. DD-RSH-CAM wasn't run in that cell, and its energies at those charges are given the same changes. Any other charge takes the change of the nearest one that was repeated.", "As the Fermi level rises through the gap, the defect's charge goes from +2 to +1, then 0, then −1, then −2. (+2/+1) lies 0.02 eV above the valence-band top and 3.73 eV below the conduction-band bottom. (+1/0) lies 1.14 eV above the valence-band top and 2.61 eV below the conduction-band bottom. (0/−1) lies 2.35 eV above the valence-band top and 1.40 eV below the conduction-band bottom. (−1/−2) lies 3.31 eV above the valence-band top and 0.44 eV below the conduction-band bottom.", "Counting from the valence-band top, the study from r²SCAN+rVV10's energies, in HSE06's gap of 2.9 eV, has (+2/+1) at 0.06 eV; (+1/0) at 0.97 eV; (0/−1) at 1.91 eV; (−1/−2) at 2.64 eV. That puts (+2/+1) 2.88 eV, (+1/0) 1.97 eV, (0/−1) 1.03 eV and (−1/−2) 0.30 eV below HSE06's conduction-band bottom.", "At a charge of +2, it has 4 Se at 2.41 Å, where Mg had 4 Se at 2.54 Å. At a charge of +1, with three unpaired electrons and 46% of the atoms' spin on one Pt, it has 4 Se at 2.47 Å, where Mg had 4 Se at 2.54 Å. At a charge of 0, with two unpaired electrons and 57% of the atoms' spin on one Pt, it has 4 Se at 2.49 to 2.52 Å, where Mg had 4 Se at 2.54 Å. At a charge of −1, with one unpaired electron and 64% of the atoms' spin on one Pt, it has 3 Se at 2.42 to 2.55 Å, where Mg had 4 Se at 2.54 Å (of which 1 Se is now 3.05 Å away), and lies 0.8 Å off the site. At a charge of −2, it has 2 Se at 2.39 Å and 2 Mg at 2.78 to 2.82 Å, where Mg had 4 Se at 2.54 Å (of which 2 Se are now 3.11 Å away), and lies 1.0 Å off the site.", "The defect's own relaxation in DD-RSH-CAM gained 0.13 eV at +4, 0.07 eV at +3, 0.05 eV at +2, 0.01 eV at +1, 0.02 eV at 0, 0.02 eV at −1 and 0.02 eV at −2.", "At a charge of −1 the defect can capture a hole from the valence-band top, which frees 2.35 eV. The atoms then move, by 9.5 amu^½ Å in mass-weighted distance, and give 0.92 eV to phonons, so the emission peaks at 1.44 eV. Of that relaxation, 0.12 eV is the correction for the cell's size, mostly for the ions' polarisation beyond it. The motion and its forces are only those within the cell. By the forces that set off that motion, the phonons' mean energy is 17 meV, and so the Huang–Rhys factor is 54. That makes the band 0.29 eV wide at half its height in the cold, and 0.52 eV at 300 K. The two states' parabolas cross 0.56 eV up, which is the classical barrier to capture without light. Any error in DD-RSH-CAM's gap passes into these energies. Stiff modes rule the phonons' mean energy, so the Huang–Rhys factor is a lower bound. This isn't the light of a transition within Pt's own d or f shells, which wasn't calculated. This hybrid's light, as it's calculated here, wasn't checked against measurement.", "Where Pt has a partly filled d or f shell, its levels are less sure, since its starting structures and spins come from semilocal functionals, and a hybrid too can misplace such a shell. That near the valence-band top, and at so high a charge, (+2/+1) may not lie in the gap at all, given the error of the correction for the cell's size.", "The search can miss holes that are trapped on separate anions, and the hybrid was given a further start for them only where its notes say so, on one choice of atoms. So a state with several holes may lie lower than any here, by some tenths of an eV or more, which would move or add levels on the valence band's side."]}, "run_times": ["HSE06 single point, with a search for lower states, in our DFT code, 2 runs (48 atoms): 198 to 220 s each on 8 vCPUs (AMD EPYC, Intel Xeon).", "HSE06 relaxation, with a search for lower states, in our DFT code, 10 runs (48 atoms): 113 to 1,838 s each on 8 vCPUs (AMD EPYC, Intel Xeon).", "HSE06 band edges of the host in our DFT code, 2 runs (4 atoms): 7 to 9 s each on 16 vCPUs (AMD EPYC).", "HSE06 relaxation of the host's own cell in our DFT code (4 atoms): 27 s on 8 vCPUs (Intel Xeon).", "DD-RSH-CAM single point, with a search for lower states, in our DFT code, 2 runs (48 atoms): 247 to 377 s each on 8 vCPUs (AMD EPYC).", "DD-RSH-CAM relaxation, with a search for lower states, in our DFT code, 10 runs (48 atoms): 201 to 2,139 s each on 8 vCPUs (AMD EPYC, Intel Xeon).", "DD-RSH-CAM band edges of the host in our DFT code, 2 runs (4 atoms): 10 to 18 s each on 16 vCPUs (AMD EPYC).", "DD-RSH-CAM relaxation of the host's own cell in our DFT code (4 atoms): 16 s on 8 vCPUs (Intel Xeon).", "HSE06 single point of a reference in our DFT code, 2 runs (1 to 2 atoms): 9 to 37 s each on 8 vCPUs (AMD EPYC, Intel Xeon).", "r²SCAN+rVV10 single point, with a search for lower states, in our DFT code, 6 runs (48 atoms): 112 to 502 s each on 8 vCPUs (Intel Xeon).", "r²SCAN+rVV10 single point of a reference in our DFT code, 2 runs (1 to 2 atoms): 4 to 14 s each on 8 vCPUs (AMD EPYC, Intel Xeon).", "G₀W₀ of the host in our DFT code (4 atoms): 43 s on 16 vCPUs (Intel Xeon).", "G₀W₀ of a doped supercell in our DFT code (48 atoms): 221 s on 16 vCPUs (AMD EPYC)."]}